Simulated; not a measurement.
{"formula": "Ag3Au4In2", "space_group": "C2/m", "property": "plasma frequency and Fermi velocity", "method": {"name": "r²SCAN", "program": "The DFT code and BoltzTraP2 26.3.1", "known_error": "In our tests on 28 metals, its plasma frequencies missed the measured ones by 13% in the median and were mostly too high, most of all in the magnets Fe and FeSn, at 1.7 and 2.6 times the measured."}, "notes": ["BoltzTraP2 interpolated the bands from 2684 irreducible k-points. The sums over the Fermi surface are at 300 K, without spin–orbit coupling. The plasma frequency is Drude's, unscreened. All electrons are taken to have one mean free path λ, which isn't calculated. Correlations that make electrons heavier are left out."], "structure": {"cell": {"a": 9.101, "b": 4.245, "c": 8.818, "beta": 105.33}, "sites": [["Ag", "2a", 0, 0, 0], ["Ag", "4i", 0.335, 0, 0.446], ["Au", "4i", 0.003, 0, 0.3356], ["Au", "4i", 0.3346, 0, 0.1105], ["In", "4i", 0.3306, 0, 0.7771]], "relaxed_in": "r²SCAN", "starting_structure": "a calculated one from the Alexandria database"}, "values": {"plasma_frequency_eV": 7.83, "rms_fermi_velocity_1e5_m_per_s": 12.3, "resistivity_times_mean_free_path_1e-16_ohm_m2": 10.1, "lowest_plasma_frequency_eV": 7.41, "highest_plasma_frequency_eV": 8.39, "resistivity_times_mean_free_path_along_best_axis_1e-16_ohm_m2": 8.75, "resistivity_times_mean_free_path_along_worst_axis_1e-16_ohm_m2": 11.3}, "ground_state": {"method": "r²SCAN", "program": "dft", "energy_above_hull_meV_per_atom": 30, "magnetic_order": "none"}, "notes_on_the_results": {"notes": ["The plasma frequency is 8.39 eV at 5° from a, 7.67 along b and 7.41 at 5° from the normal to the ab plane, with a root mean square of 7.83. On their own k-mesh, these sums have 0.28 states per eV and atom at the Fermi level.", "The resistivity times λ is 8.75 × 10⁻¹⁶ Ω m² at 4° from a, 10.5 along b and 11.3 at 4° from the normal to the ab plane, with a harmonic mean of 10.1."]}, "run_times": {"this_property": ["r²SCAN single point with band energies, 10 runs (9 atoms, 288 k-points): from 11 s (bands at 352 k-points) to 28 s (bands at 320 k-points) on 16 vCPUs (AMD EPYC), summing to 3.3 min.", "BoltzTraP2, band interpolation and Boltzmann transport, 4 runs (9 atoms, 6 bands): from 15 s (148 irreducible k-points) to 56 s (2,684 irreducible k-points) on 4 vCPUs (AMD EPYC), summing to 1.7 min.", "Together these used 60 vCPU-minutes."]}}